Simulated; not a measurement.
{"formula": "Pb4Ga4GeS12", "space_group": "P-42_1c", "property": "the gap in a hybrid whose share of exact exchange follows the crystal's screening", "method": {"name": "a dielectric-dependent hybrid, starting from the crystal as relaxed in r²SCAN", "program": "dft", "run_in": "DD-r²SCANH with spin–orbit coupling", "in_general": "DD-r²SCANH is r²SCAN with a share 1/ε∞ of exact exchange at every range. Elements beyond Ni bring spin–orbit coupling, except beside some lanthanides. Zero-point motion, narrowing wide gaps by up to 1 eV, is omitted. Allowing for both, over 39 solids (Riemelmoser et al., 2026, Nat. Commun. 17, 8323) its mean error was 0.1 eV for gaps under 4.5 eV and 0.4 above. HSE06 rivals it only below 2 eV. The DFT code gives the permittivity and the levels, and our own scripts find the band edges among them.", "caveats": ["This hybrid has no fitted number, but its authors chose r²SCAN as its base by agreement with measured band gaps, and this crystal may have been among those compared."]}, "notes": ["The DFT code calculated the crystal as relaxed in r²SCAN, with no atom moved, in the dielectric-dependent hybrid DD-r²SCANH, which here is r²SCAN with 14.9% exact exchange at every range."], "values": {"band_gap_by_DD-r²SCANH_in_eV": 3.13, "excess_of_the_least_direct_gap_over_the_band_gap_by_DD-r²SCANH_in_eV": 0.11, "electronic_permittivity_by_r²SCAN": 6.73}, "structure": {"cell": {"a": 12.782, "c": 6.21}, "sites": [["Pb", "8e", 0.0079, 0.3166, 0.4057], ["Ga", "8e", 0.148, 0.764, 0.957], ["Ge", "2a", 0, 0, 0], ["S", "8e", 0.019, 0.6406, 0.9652], ["S", "8e", 0.0923, 0.0966, 0.2294], ["S", "8e", 0.1898, 0.7943, 0.3092]], "relaxed_in": "r²SCAN", "starting_structure": "a measured one from the Crystallography Open Database"}, "notes_on_the_results": {"notes": ["That share is the inverse of the electronic permittivity, which by perturbation theory in r²SCAN is 6.73, the mean of the principal values 6.65, 6.65 and 6.87.", "Band gap in DD-r²SCANH, with spin–orbit coupling: 3.13 eV, indirect, from Γ to a point near k = (0.29, 0.29, 0.46). The least direct gap is 3.24 eV, at a point near k = (0.29, 0.29, 0.46). Without the coupling the band gap is 3.48 eV. The change that the coupling makes was found on a coarser k-mesh. Here k is in the reciprocal axes of the conventional cell."]}, "run_times": {"this_calculation": ["r²SCAN DFPT permittivity and Born charges with their ground state (42 atoms, 24 k-points, further k-points of its own for the field's response): 5.3 min on 16 vCPUs (AMD EPYC).", "r²SCAN-based global hybrid single point with band energies, 2 runs (42 atoms, bands at 4 k-points): 3.1 min (6 k-points) and 3.4 min (4 k-points) on 32 vCPUs (AMD EPYC).", "r²SCAN+SOC single point with band energies (42 atoms, 8 k-points, with a search for the band edges over many further k-points): 2.8 min on 16 vCPUs (AMD EPYC).", "r²SCAN-based global hybrid+SOC single point with band energies (42 atoms, 4 k-points, bands at 3 k-points): 26 min on 32 vCPUs (AMD EPYC).", "Together these used 19 vCPU-hours."]}}